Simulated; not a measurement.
{"formula": "Au7Zn2", "space_group": "P-3m1", "property": "plasma frequency and Fermi velocity", "method": {"name": "r²SCAN", "program": "The DFT code and BoltzTraP2 26.3.1", "known_error": "In our tests on 28 metals, its plasma frequencies missed the measured ones by 13% in the median and were mostly too high, most of all in the magnets Fe and FeSn, at 1.7 and 2.6 times the measured."}, "notes": ["BoltzTraP2 interpolated the bands from 1106 irreducible k-points. The sums over the Fermi surface are at 300 K, without spin–orbit coupling. The plasma frequency is Drude's, unscreened. All electrons are taken to have one mean free path λ, which isn't calculated. Correlations that make electrons heavier are left out."], "values": {"plasma_frequency_eV": 8.03, "rms_fermi_velocity_1e5_m_per_s": 12.2, "resistivity_times_mean_free_path_1e-16_ohm_m2": 9.51, "lowest_plasma_frequency_eV": 7.17, "highest_plasma_frequency_eV": 8.43, "resistivity_times_mean_free_path_along_best_axis_1e-16_ohm_m2": 8.85, "resistivity_times_mean_free_path_along_worst_axis_1e-16_ohm_m2": 11.2}, "structure": {"cell": {"a": 4.558, "c": 8.42}, "sites": [["Au", "1a", 0, 0, 0], ["Au", "2c", 0, 0, 0.3309], ["Au", "2d", "1/3", "2/3", 0.1868], ["Au", "2d", "1/3", "2/3", 0.5514], ["Zn", "2d", "1/3", "2/3", 0.8705]], "relaxed_in": "r²SCAN", "starting_structure": "a calculated one from the Alexandria database"}, "ground_state": {"method": "r²SCAN", "program": "dft", "energy_above_hull_meV_per_atom": 39, "magnetic_order": "none"}, "notes_on_the_results": {"notes": ["The plasma frequency is 8.43 eV in the ab plane and 7.17 along c, with a root mean square of 8.03. On their own k-mesh, these sums have 0.28 states per eV and atom at the Fermi level.", "The resistivity times λ is 8.85 × 10⁻¹⁶ Ω m² in the ab plane and 11.2 along c, with a harmonic mean of 9.51."]}, "run_times": {"this_property": ["r²SCAN single point with band energies (9 atoms, 375 k-points, bands at 69 k-points): 18 s on 4 vCPUs (AMD EPYC).", "r²SCAN single point with band energies, 7 runs (9 atoms, 375 k-points): from 11 s (bands at 192 k-points) to 17 s (bands at 320 k-points) on 16 vCPUs (AMD EPYC), summing to 1.8 min.", "BoltzTraP2, band interpolation and Boltzmann transport, 4 runs (9 atoms, 6 bands): from 14 s (429 irreducible k-points) to 21 s (1,106 irreducible k-points) on 4 vCPUs (AMD EPYC), summing to 71 s.", "Together these used 34 vCPU-minutes."]}}